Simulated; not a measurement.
{"formula": "Mg2Zn6Ga", "space_group": "P-3m1", "property": "relaxed structure and formation energy", "method": {"name": "r²SCAN", "program": "dft", "known_error": "On alloys and other crystals with few anions or none in our tests, it missed measured formation enthalpies by 0.05 eV per atom and volumes by 1.5% on average. Its competing phases and elements may have used any of our builds. Put on one zero, their energies agreed within 0.13 meV per atom in nine of ten, but about one magnetic run in fifty ended in another state."}, "notes": ["A learned potential took the relaxation's first steps, and DFT finished it. No distortion of lower symmetry was looked for, except any that an order of spins or orbitals brings, so the crystal may be unstable against one.", "The hull is built from a list of measured and predicted phases of these elements, in the same method. Most of those were relaxed by a learned potential and then loosely by DFT, which in a few left the potential's cell as it was.", "The states at the Fermi level are averaged over about 0.1 eV.", "The formation energy is relative to hcp Mg, hcp Zn and α-Ga.", "Our list of phases has no other structure of this formula, so none was compared."], "structure": {"cell": {"a": 5.22, "c": 6.231}, "sites": [["Mg", "2d", "1/3", "2/3", 0.1039], ["Zn", "6i", 0.1719, 0.8281, 0.6675], ["Ga", "1a", 0, 0, 0]], "relaxed_in": "r²SCAN", "before_relaxation": {"source": "a calculated one from the Alexandria database", "space_group": "P-3m1", "cell": {"a": 5.348, "c": 6.208}, "sites": [["Mg", "2d", "1/3", "2/3", 0.111], ["Zn", "6i", 0.1735, 0.8265, 0.6679], ["Ga", "1a", 0, 0, 0]]}}, "values": {"formation_energy_eV_per_atom": -0.059, "energy_above_hull_meV_per_atom": 55, "cohesive_energy_eV_per_atom": 1.74, "band_gap_eV": 0.0, "states_at_fermi_level_per_eV_per_atom": 0.21, "unenhanced_sommerfeld_coefficient_mJ_per_K2_per_mol_of_atoms": 0.49, "density_g_per_cm3": 5.77, "volume_Å3_per_atom": 16.34, "magnetic_order": "none", "dimensions_of_bonding": 3, "is_polar": false, "nearest_neighbours_Å": {"Zn–Zn": 2.53, "Zn–Ga": 2.59, "Mg–Zn": 2.97}, "neighbours": {"Mg": "9 Zn (6 at 2.97 and 3 at 3.09 Å), 3 Ga at 3.08 Å and 3 Mg at 3.28 Å", "Zn": "6 Zn (2 at 2.53, 2 at 2.60 and 2 at 2.69 Å), 1 Ga at 2.59 Å and 3 Mg (2 at 2.97 and 1 at 3.09 Å)", "Ga": "6 Zn at 2.59 Å and 6 Mg at 3.08 Å [icosahedron]"}, "lowest_mixture_of_other_formulas": [{"formula": "Mg2Zn11", "space_group": "Pm-3", "share_of_atoms": 0.578, "formation_energy_eV_per_atom": -0.084, "structure_is_from": "the Materials Project"}, {"formula": "MgZn2", "space_group": "P6_3/mmc", "share_of_atoms": 0.267, "formation_energy_eV_per_atom": -0.165, "structure_is_from": "the Materials Project"}, {"formula": "Mg2Ga5", "space_group": "I4/mmm", "share_of_atoms": 0.156, "formation_energy_eV_per_atom": -0.137, "structure_is_from": "the Materials Project"}], "energy_above_that_mixture_meV_per_atom": 55}, "notes_on_the_results": {"notes": ["No lower state came from starting with parallel spins."]}, "run_times": {"relaxation_and_ground_state": ["The learned potential PET-MAD, first guess at the structure, which DFT may not use (9 atoms): 11 s on 4 vCPUs (AMD EPYC).", "r²SCAN single point, 5 runs (9 atoms): from 4 s (288 k-points, light settings) to 13 s (800 k-points) on 4 vCPUs (AMD EPYC), summing to 40 s.", "r²SCAN relaxation, 2 runs (9 atoms, 5 steps): 9 s (288 k-points) and 13 s (800 k-points) on 16 vCPUs (AMD EPYC).", "r²SCAN single point with band energies (9 atoms, 448 k-points, bands at 195 k-points): 9 s on 16 vCPUs (AMD EPYC).", "Together these used 12 vCPU-minutes."]}}